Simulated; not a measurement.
{"formula": "(H3O)Cr(H5O2)F5·2H2O", "space_group": "Pc", "property": "refractive index and optical absorption", "method": {"name": "r²SCAN+U+rVV10 by independent particles, moved to HSE06's gap, without excitons, local fields, phonons or spin–orbit coupling", "program": "dft", "known_error": "We have no test on magnets, and in our tests on 54 other crystals with direct gaps over 1.2 eV, it missed the refractive index measured below the gap by 3% on average."}, "notes": ["In a magnet one shift for all transitions is crude, and those within an ion's own shell, which colour many such crystals, are missing. Local fields would lower the index and the absorption most for light polarised perpendicular to its chains.", "The onsets share the error of HSE06's gap. In our tests on 44 magnetic insulators of 3d metals, HSE06 missed the measured gap, mostly an edge of absorption, by 0.7 eV on average, and was usually too wide.", "The remaining notes are on the crystal's structure and ground state.", "In our tests on oxides, the gap in r²SCAN with a U missed measured ones by 0.5 eV on average, and was about as often too wide as too narrow.", "r²SCAN+U+rVV10 can choose the wrong magnetic order, or give one to a crystal that really has none."], "structure": {"cell": {"a": 7.837, "b": 3.825, "c": 13.492, "beta": 108.3}, "sites": [["Cr", "2a", 0.0009, 0.0137, -0.0016], ["O", "2a", 0.1484, 0.3925, 0.7822], ["O", "2a", 0.4653, 0.3208, 0.1676], ["O", "2a", 0.4989, 0.3609, 0.5044], ["O", "2a", 0.5267, 0.3127, 0.8243], ["O", "2a", 0.846, 0.3941, 0.2139], ["H", "2a", 0.1686, 0.232, 0.7295], ["H", "2a", 0.1679, 0.2534, 0.847], ["H", "2a", 0.3437, 0.2112, 0.1516], ["H", "2a", 0.3943, 0.205, 0.4803], ["H", "2a", 0.4776, 0.4517, 0.1048], ["H", "2a", 0.4934, 0.4822, 0.2371], ["H", "2a", 0.5157, 0.4311, 0.8866], ["H", "2a", 0.6069, 0.2132, 0.523], ["H", "2a", 0.6476, 0.2095, 0.8432], ["H", "2a", 0.8302, 0.2512, 0.1502], ["H", "2a", 0.8314, 0.2331, 0.2684], ["H", "2a", 0.9967, 0.4964, 0.7478], ["F", "2a", 0.0023, 0.4855, 0.4994], ["F", "2a", 0.1676, 0.02, 0.1365], ["F", "2a", 0.2018, 0.0228, 0.9474], ["F", "2a", 0.8017, 0.0168, 0.0508], ["F", "2a", 0.8387, 0.0181, 0.8608]], "relaxed_in": "r²SCAN+U+rVV10 (U = 1 eV on Cr)", "starting_structure": "a guess, made by putting other elements into another crystal's structure, and relaxing or resizing it with learned potentials"}, "values": {"refractive_index_at_long_wavelengths": 1.44, "electronic_permittivity": 2.07, "refractive_index_at_589_nm": 1.45, "refractive_index_at_589_nm_by_polarisation": {"along b": 1.43, "nearly perpendicular to the bc plane": 1.45, "at 3° from c": 1.46}, "birefringence_at_long_wavelengths": 0.03, "birefringence_at_589_nm": 0.03, "abbe_number": 85, "onset_of_direct_absorption_at_1_per_μm_eV": 6.94, "onset_above_band_gap_eV": 1.44, "onset_of_direct_absorption_at_10_per_μm_eV": 6.97, "direct_absorption_at_589_nm_per_μm": 0, "efficiency_of_an_ideal_solar_cell_0.5_μm_thick_by_direct_absorption_percent": 0.0}, "ground_state": {"method": "r²SCAN+U+rVV10", "program": "dft", "energy_above_hull_meV_per_atom": 3, "magnetic_order": "antiferromagnetic"}, "notes_on_the_results": {"notes": ["Every transition is moved up by 1.81 eV, which makes the least direct gap 5.50 eV, as in HSE06. That is also its band gap.", "The transition across r²SCAN+U+rVV10's least direct gap is forbidden or nearly so: its Kane energy 2|p|²/m is under 0.01 eV. No transition at that point up to 3.0 eV higher has a mean Kane energy of 1 eV.", "Direct absorption that is under 1 per μm, but can still matter in a thick piece, begins at the least direct gap of 5.50 eV.", "Some polarisation reaches 1 per μm at 6.93 eV, and each has done so by 7.69 eV. But they don't all reach it at once until 7.96 eV.", "Up to 12 eV, the mean ε₂, smoothed by 0.1 eV, has peaks of 0.26 at 7.0 eV, 1.5 at 9.5 eV and 1.6 at 10.4 eV."]}, "run_times": {"this_property": ["HSE06 single point with band energies (92 atoms, 12 k-points, bands at 6 k-points, spin-polarised): 2.2 min on 32 vCPUs (Intel Xeon).", "r²SCAN+U+rVV10 single point with independent-particle optics (92 atoms, 60 k-points, 30-point k-mesh for the optics, 403 bands, k·p interpolation between the k-points, spin-polarised): 67 min on 16 vCPUs (Intel Xeon).", "r²SCAN+U+rVV10 single point with independent-particle optics (92 atoms, 60 k-points, 1 k-point for the optics, 151 empty bands, spin-polarised): 2.1 min on 16 vCPUs (AMD EPYC).", "Together these used 20 vCPU-hours."]}}